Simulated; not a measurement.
{"formula": "AgUVO6", "space_group": "P2_1/c", "property": "elastic stiffness", "method": {"name": "r²SCAN, from the stresses under strains of about 1% with the atoms relaxed, at 0 K", "program": "dft", "known_error": "In our tests of r²SCAN on semiconductors and insulators without moments, the bulk modulus was typically 6% from the measured one (167 crystals), and the shear modulus 4%, mostly too high (57)."}, "notes": ["The constants are the independent ones, in Voigt's notation, with x along a and y in the plane of a and b.", "The first three moduli are a polycrystal's, as Hill's means of Reuss's and Voigt's bounds, and they give the sound speeds and the Debye temperature. The hydrostatic bulk modulus is a single crystal's, in the limit of zero pressure. The minimum conductivity is Cahill's estimate of what vibrations alone would carry in the same solid fully disordered, at high temperature, and isn't the crystal's.", "An elastically stable crystal can still have unstable vibrations.", "The values leave out spin–orbit coupling.", "The remaining notes are on the crystal's structure and ground state.", "Where empty 5f levels set the gap, that in r²SCAN can be far narrower than a hybrid functional's, and we haven't tested it against measurement.", "With spin–orbit coupling a gap in r²SCAN is usually too narrow, so it needn't be nearer the real one than the gap without."], "caution": "Some of these results are doubtful; see the notes after them.", "values": {"bulk_modulus_GPa": 43.5, "shear_modulus_GPa": 21.2, "young_modulus_GPa": 54.7, "poisson_ratio": 0.29, "elastically_stable": true, "elastic_constants_GPa": {"C11": 55.4, "C12": 38.6, "C13": 26.1, "C22": 153, "C23": 69.7, "C33": 136, "C44": 41.4, "C55": 17.4, "C66": 13.1, "C15": -22.3, "C25": -16.8, "C35": -24.8, "C46": -5.5}, "density_g_per_cm3": 6.23, "hydrostatic_bulk_modulus_GPa": 18.9, "bulk_modulus_bounds_GPa": [18.9, 68.1], "shear_modulus_bounds_GPa": [14.0, 28.4], "universal_anisotropy_index": 7.8, "bulk_over_shear_modulus": 2.05, "young_moduli_along_x_y_z_GPa": [23.2, 101, 80.2], "linear_compressibilities_along_x_y_z_per_TPa": [41.6, -2.34, 13.3], "longitudinal_sound_speed_km_per_s": 3.39, "transverse_sound_speed_km_per_s": 1.84, "mean_sound_speed_km_per_s": 2.06, "debye_temperature_K": 251, "minimum_lattice_thermal_conductivity_W_per_m_K": 0.66}, "structure": {"cell": {"a": 6.083, "b": 8.304, "c": 10.442, "beta": 95.39}, "sites": [["Ag", "4e", 0.0228, 0.2161, 0.3206], ["U", "4e", 0.4885, 0.0197, 0.1839], ["V", "4e", 0.3686, 0.6494, 0.9617], ["O", "4e", 0.1166, 0.6398, 0.9964], ["O", "4e", 0.2053, 0.0869, 0.1557], ["O", "4e", 0.2274, 0.0491, 0.7832], ["O", "4e", 0.3745, 0.71, 0.7924], ["O", "4e", 0.4501, 0.0615, 0.3989], ["O", "4e", 0.4539, 0.6525, 0.5089]], "relaxed_in": "r²SCAN", "starting_structure": "a measured one from the Crystallography Open Database"}, "ground_state": {"method": "r²SCAN", "program": "dft", "energy_above_hull_meV_per_atom": 0, "magnetic_order": "none"}, "notes_on_the_results": {"notes": ["The crystal is so anisotropic that its polycrystal's moduli are only a rough guide.", "The remaining notes are on the crystal's structure and ground state.", "The ground state's band edges weren't searched for again with spin–orbit coupling, so its gap with that may be too wide."]}, "run_times": {"this_property": ["r²SCAN relaxation in a fixed cell for the elastic constants, 9 runs (36 atoms, 40 k-points): from 37 s (4 steps) to 2.4 min (6 steps) on 16 vCPUs, summing to 14 min."]}}